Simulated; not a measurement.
{"formula": "AgMn2S4", "space_group": "P2/m", "property": "Bader charges", "method": {"name": "r²SCAN, with Bader's analysis of the density", "program": "our DFT code", "known_error": "In our tests on over 100 crystals, our DFT code's and VASP's mean charges of an element differed by 0.01 e in the median, and by about 0.3 e at most, in perchlorates, where our DFT code's match a calculation with all the electrons."}, "notes": ["Sites are numbered by element in the order of the structure's list, and are given only where an element's atoms differ by 0.05 e or more.", "A Bader charge is not an oxidation state: in a salt it's usually smaller, and in an alloy it also counts how the atoms share the space.", "Our own script averages the atoms' charges, and gives any maximum of the density on a bond between two like atoms of a non-metal or metalloid to those atoms.", "Electrons between the atoms, as in an electride, count as an atom's unless the density has a maximum there.", "The remaining notes are on the crystal's structure and ground state.", "Without a U, r²SCAN can turn an insulating sulfide or selenide with moments into a metal, as r²SCAN did GaV₄S₈ in our tests, though most such metals had no gap in HSE06 either.", "r²SCAN can give a metal moments that are too large, or that the real one lacks, and can choose the wrong order."], "structure": {"cell": {"a": 6.068, "b": 3.459, "c": 6.624, "beta": 105.03}, "sites": [["Ag", "1b", 0, 0.5, 0], ["Mn", "1c", 0, 0, 0.5], ["Mn", "1h", 0.5, 0.5, 0.5], ["S", "2m", 0.2666, 0, 0.2928], ["S", "2n", 0.2127, 0.5, 0.7084]], "relaxed_in": "r²SCAN", "starting_structure": "a calculated one from the Alexandria database"}, "values": {"mean_charges_e": {"Ag": 0.55, "Mn": 1.35, "S": -0.81}, "charges_of_unlike_sites_e": {"S1": -0.84, "S2": -0.78}, "mean_basin_volumes_Å3": {"Ag": 18.5, "Mn": 9.6, "S": 24.0}}, "ground_state": {"method": "r²SCAN", "program": "our DFT code", "energy_above_hull_meV_per_atom": 17, "magnetic_order": "ferromagnetic"}, "notes_on_the_results": {"notes": ["The remaining notes are on the crystal's structure and ground state.", "The crystal lies 17 meV per atom above another structure of this formula, one built by analogy with a form of AgCr₂S₄, in space group Fd-3m."]}, "run_times": {"this_property": ["Our DFT code, r²SCAN single point with Bader charges (14 atoms, 336 k-points, spin-polarised): 1.9 min on 16 vCPUs (AMD EPYC)."]}}